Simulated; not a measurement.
{"material": "amorphous Hf₀.₇Al₀.₃O₁.₁₃N₀.₄₈ on monolayer MoTe₂", "family": "amorphous insulators on monolayer channels", "design": {"channel": "MoTe2", "host": "Hf", "guest": "Al", "share": 0.3, "nitrogen": 0.3}, "what": "one periodic stack of amorphous Hf₀.₇Al₀.₃O₁.₁₃N₀.₄₈ and monolayer MoTe₂, with two interfaces", "formula": "Al17Hf40Mo12H8N29O66Te24", "method": "A stack is periodic, with one perfect trigonal prismatic sheet of 12 formula units between the two faces of a film of the insulator. The film was melted and quenched alone by the learned potential PET-MAD, with every mass set to 25 u, and four hydrogens on each face, which extra anions balance (two H₂O in an oxide). Restraints kept it within 21 Å, the anions apart, and each hydrogen on an anion near its face. That potential, with D3's dispersion, laid the sheet on the film and set the stack's height. Then r²SCAN+rVV10 relaxed its atoms for up to about eight steps at Γ, and r²SCAN at one other k-point lined up the sheet and the film's middle by the potentials at their atoms. The insulator's edges are medians over 6 cells of the glass alone, which PET-MAD quenched and r²SCAN relaxed. They are from PBE0 with 1/ε∞ of exact exchange, in one snapshot of PET-MAD's zero-point and 300 K vibrations. The sheet is cut from the 2H crystal, as r²SCAN+rVV10 relaxes that. Its edges are the free sheet's in HSE06, each moved as spin–orbit coupling moves r²SCAN's. The code is our DFT code, but for the crystal, the spin–orbit shifts and the glass's ε∞, which are VASP's.", "check_against_measurements": {"summary": "This method failed its check, against 20 barriers for holes by photoemission on MoS₂ and WS₂ of one or more layers. A change of insulator was 1.31 eV off (root mean square), where 0.5 was allowed and predicting no change gives 1.28. The values were 1.0 eV off, and the worst, one each of TiO₂ and ZnO, 2.5 eV. Three changes of channel on silica were 0.95 eV off, against 0.57. Six conduction edges by internal photoemission were from 0.4 eV too low to 1.4 eV too high. These figures are from before hydrogen was tethered to the anions in the melt. The channel's gap, which the barrier for electrons subtracts, is unchecked, as are the density, the permittivity and the bonds.", "properties": {}}, "caveats": ["The barriers rest on the dipoles of the film's faces, which the potential and the assumed amount of hydrogen set, and the standard errors leave that out. The potential feels no long-range field, and nothing keeps a film unpolarised. So a stack's barriers are for the film's middle, between faces whose own can differ by 2 eV. An insulator that is grown on a sheet may meet it quite differently, and its screening of the sheet's gap isn't included.", "A stack has a gap if r²SCAN gives it over 0.3 eV at its one k-point. The others are averaged in, and the mean is unsound if they are the majority.", "By our own rule, a cell is partly crystallised if its cations' strongest Bragg peak is over half a perfect crystal's. Glassy ones have 0.15 to 0.4 of it, and some lie between.", "The hybrid's gaps of these glasses can miss those of real films by about 2 eV either way. Silica's is 9.9 eV against a measured 8.9 (Afanas'ev and Stesmans, 2000).", "The quick quench leaves defects in some films, such as molecules of water, or silicon with under four anions."], "this_stack": {"electron_barrier_ev": 1.247, "hole_barrier_ev": 1.956, "r2scan_gap_at_one_k_point_ev": 1.485}, "mean_of_all_stacks": {"electron_barrier_ev": 1.468, "hole_barrier_ev": 1.733, "percent_with_a_gap": 100.0}, "partly_crystallised": false, "strongest_bragg_peak_of_the_cations": 0.21, "closest_pair_across_without_hydrogen": {"atoms": "Te–O", "angstrom": 3.24}, "hydrogens_on_no_anion": 0, "oxygens_with_two_or_more_hydrogens": 0, "quench_ps": 14.1, "structure_from_learned_potential": {"lattice_angstrom": [[12.271, 0.0, 0.0], [-6.135, 10.627, 0.0], [0.0, 0.0, 24.89]], "sites_fractional": [["Mo", 0.1881, 0.6899, 0.0764], ["Te", 0.8549, 0.357, 0.0042], ["Te", 0.8536, 0.3541, 0.1494], ["Mo", 0.3544, 0.0223, 0.0742], ["Te", 0.0208, 0.6879, 0.0045], ["Te", 0.0225, 0.6893, 0.1489], ["Mo", 0.1874, 0.1878, 0.0743], ["Te", 0.8554, 0.8543, 0.0029], ["Te", 0.8545, 0.8548, 0.1473], ["Mo", 0.3552, 0.5211, 0.0744], ["Te", 0.02, 0.1917, 0.0033], ["Te", 0.0227, 0.1872, 0.1477], ["Mo", 0.5204, 0.8543, 0.0734], ["Te", 0.1849, 0.5222, 0.0053], ["Te", 0.191, 0.5225, 0.1475], ["Mo", 0.5203, 0.3537, 0.0742], ["Te", 0.1861, 0.0196, 0.0026], ["Te", 0.1895, 0.0228, 0.1475], ["Mo", 0.6875, 0.6889, 0.0746], ["Te", 0.3539, 0.3537, 0.0017], ["Te", 0.3537, 0.3536, 0.1463], ["Mo", 0.8563, 0.0219, 0.0745], ["Te", 0.5209, 0.6871, 0.0017], ["Te", 0.5201, 0.6885, 0.1464], ["Mo", 0.6884, 0.1899, 0.0749], ["Te", 0.3522, 0.8536, 0.0023], ["Te", 0.357, 0.8581, 0.1465], ["Mo", 0.8553, 0.5215, 0.0768], ["Te", 0.5215, 0.1878, 0.0021], ["Te", 0.5204, 0.188, 0.1468], ["Mo", 0.0217, 0.8551, 0.0759], ["Te", 0.6896, 0.5215, 0.0034], ["Te", 0.6851, 0.521, 0.1463], ["Mo", 0.0196, 0.3549, 0.0771], ["Te", 0.6886, 0.0224, 0.0022], ["Te", 0.689, 0.0211, 0.1444], ["O", 0.8326, 0.5578, 0.6428], ["N", 0.7328, 0.4595, 0.387], ["O", 0.1716, 0.486, 0.5759], ["O", 0.3654, 0.4454, 0.5664], ["Hf", 0.2699, 0.8843, 0.5394], ["O", 0.6451, 0.4743, 0.7233], ["N", 0.6562, 0.9356, 0.7756], ["Hf", 0.0848, 0.1978, 0.3099], ["O", 0.3988, 0.0787, 0.2612], ["Hf", 0.2809, 0.8396, 0.6841], ["Hf", 0.9911, 0.3111, 0.7305], ["O", 0.9189, 0.0041, 0.5936], ["N", 0.6557, 0.098, 0.6277], ["O", 0.5863, 0.6489, 0.6646], ["Al", 0.3413, 0.0009, 0.3978], ["O", 0.9239, 0.3411, 0.8814], ["Hf", 0.5042, 0.6561, 0.4236], ["N", 0.1335, 0.4128, 0.6798], ["O", 0.4824, 0.7126, 0.593], ["O", 0.2106, 0.2689, 0.3883], ["N", 0.1523, 0.1677, 0.6725], ["N", 0.5548, 0.6825, 0.5032], ["Al", 0.5683, 0.935, 0.3883], ["O", 0.6927, 0.3011, 0.7102], ["Hf", 0.3549, 0.0728, 0.7624], ["O", 0.4268, 0.3212, 0.7571], ["O", 0.7295, 0.4976, 0.2835], ["Hf", 0.5027, 0.1147, 0.6064], ["O", 0.0714, 0.4483, 0.8022], ["O", 0.6123, 0.8125, 0.3731], ["O", 0.0765, 0.5279, 0.2556], ["N", 0.8051, 0.7607, 0.5596], ["Hf", 0.0546, 0.5106, 0.6411], ["Al", 0.6549, 0.3586, 0.3261], ["N", 0.2394, 0.8797, 0.4501], ["O", 0.7418, 0.2801, 0.307], ["O", 0.5444, 0.3472, 0.4776], ["O", 0.0715, 0.4726, 0.4689], ["O", 0.5437, 0.1954, 0.7877], ["O", 0.2954, 0.2473, 0.4855], ["Hf", 0.498, 0.5146, 0.7265], ["O", 0.7664, 0.7266, 0.8093], ["Hf", 0.351, 0.6014, 0.5378], ["Hf", 0.2298, 0.0623, 0.6377], ["Hf", 0.7298, 0.8098, 0.75], ["Hf", 0.1312, 0.3788, 0.4132], ["N", 0.6474, 0.2771, 0.5622], ["Hf", 0.9521, 0.0159, 0.6734], ["N", 0.9105, 0.4078, 0.5829], ["Hf", 0.2266, 0.6883, 0.4438], ["Hf", 0.0472, 0.0533, 0.8206], ["O", 0.808, 0.5282, 0.4919], ["O", 0.1565, 0.0527, 0.5616], ["Hf", 0.8203, 0.1486, 0.4311], ["N", 0.4209, 0.7918, 0.6921], ["Hf", 0.8987, 0.4672, 0.4228], ["N", 0.1129, 0.6944, 0.6599], ["N", 0.2312, 0.4405, 0.8767], ["O", 0.9147, 0.6397, 0.7414], ["Al", 0.0815, 0.9237, 0.338], ["O", 0.7278, 0.0617, 0.3604], ["O", 0.3642, 0.4037, 0.6742], ["O", 0.8956, 0.9915, 0.7669], ["O", 0.4456, 0.1476, 0.4292], ["N", 0.9198, 0.2016, 0.2809], ["O", 0.7837, 0.2866, 0.4638], ["O", 0.2255, 0.1966, 0.2741], ["O", 0.3893, 0.2062, 0.5954], ["Al", 0.7079, 0.2619, 0.7792], ["O", 0.3204, 0.8113, 0.2703], ["O", 0.9831, 0.9433, 0.4924], ["Hf", 0.8894, 0.6539, 0.3299], ["Hf", 0.0123, 0.3408, 0.5315], ["O", 0.0386, 0.889, 0.8284], ["O", 0.8221, 0.9768, 0.4354], ["O", 0.9045, 0.0903, 0.8597], ["Hf", 0.46, 0.8078, 0.7713], ["N", 0.8949, 0.1519, 0.6818], ["Hf", 0.1533, 0.6854, 0.299], ["O", 0.8701, 0.8225, 0.7005], ["Al", 0.3349, 0.1501, 0.2992], ["Hf", 0.2145, 0.3521, 0.6267], ["Hf", 0.0401, 0.2837, 0.8616], ["Hf", 0.8163, 0.8707, 0.3693], ["Hf", 0.4402, 0.3396, 0.5426], ["O", 0.9869, 0.0093, 0.3323], ["O", 0.719, 0.7153, 0.4286], ["O", 0.9358, 0.3235, 0.3887], ["O", 0.1239, 0.1661, 0.8886], ["N", 0.0159, 0.2281, 0.4646], ["Al", 0.244, 0.5197, 0.8085], ["Al", 0.9456, 0.4643, 0.8384], ["O", 0.3709, 0.9199, 0.7663], ["Hf", 0.6627, 0.5205, 0.4417], ["Hf", 0.6233, 0.6534, 0.5818], ["O", 0.3241, 0.6795, 0.8142], ["Hf", 0.7101, 0.0553, 0.6982], ["O", 0.3056, 0.5532, 0.4541], ["O", 0.5415, 0.6849, 0.7601], ["O", 0.3257, 0.4624, 0.7698], ["Hf", 0.92, 0.7133, 0.8141], ["N", 0.7733, 0.7487, 0.3], ["O", 0.6888, 0.9242, 0.5392], ["O", 0.48, 0.283, 0.333], ["N", 0.2441, 0.0445, 0.3573], ["N", 0.4878, 0.4822, 0.4086], ["Hf", 0.1114, 0.1429, 0.503], ["O", 0.2127, 0.9587, 0.7106], ["Hf", 0.9607, 0.7279, 0.6692], ["Al", 0.7711, 0.2425, 0.5903], ["N", 0.0541, 0.7828, 0.2966], ["N", 0.9656, 0.5408, 0.3467], ["O", 0.6093, 0.486, 0.5724], ["Al", 0.5393, 0.772, 0.6573], ["Al", 0.9906, 0.9004, 0.5647], ["Hf", 0.7752, 0.4691, 0.567], ["Al", 0.7518, 0.1399, 0.2982], ["O", 0.126, 0.3808, 0.3318], ["Hf", 0.7668, 0.8378, 0.4943], ["N", 0.4662, 0.0267, 0.5308], ["Hf", 0.9666, 0.3869, 0.3046], ["O", 0.9321, 0.4341, 0.7028], ["N", 0.3146, 0.749, 0.5265], ["N", 0.9735, 0.6151, 0.8623], ["Al", 0.8042, 0.053, 0.8046], ["O", 0.7998, 0.188, 0.7777], ["O", 0.8463, 0.1721, 0.5554], ["Al", 0.8056, 0.4731, 0.7188], ["O", 0.4362, 0.1573, 0.6905], ["O", 0.4448, 0.8022, 0.4345], ["Hf", 0.2435, 0.2767, 0.7431], ["N", 0.6246, 0.0404, 0.4525], ["Hf", 0.0494, 0.8137, 0.4569], ["Al", 0.7802, 0.0216, 0.5936], ["Al", 0.5496, 0.3024, 0.7272], ["O", 0.2242, 0.1217, 0.7892], ["O", 0.227, 0.6611, 0.368], ["Al", 0.4285, 0.9654, 0.2864], ["O", 0.8115, 0.4189, 0.7957], ["Hf", 0.5882, 0.1829, 0.4806], ["N", 0.3205, 0.9514, 0.6183], ["O", 0.1061, 0.2518, 0.5621], ["O", 0.0726, 0.8123, 0.5395], ["O", 0.5986, 0.0188, 0.2686], ["N", 0.9487, 0.8093, 0.3882], ["Hf", 0.5233, 0.8975, 0.506], ["N", 0.7071, 0.9086, 0.6606], ["O", 0.4508, 0.9687, 0.3587], ["N", 0.0794, 0.2387, 0.785], ["Hf", 0.3861, 0.2871, 0.4061], ["O", 0.0377, 0.6487, 0.447], ["O", 0.0434, 0.9051, 0.6345], ["H", 0.8126, 0.792, 0.2644], ["H", 0.6819, 0.6852, 0.2918], ["H", 0.7142, 0.5001, 0.2455], ["H", 0.6074, 0.9782, 0.2368], ["H", 0.2395, 0.5, 0.9072], ["H", 0.0433, 0.6625, 0.8896], ["H", 0.3028, 0.4226, 0.8822], ["H", 0.2105, 0.2016, 0.8992]]}, "structure_after_r2scan": {"lattice_angstrom": [[12.271, 0.0, 0.0], [-6.135, 10.627, 0.0], [0.0, 0.0, 24.89]], "sites_fractional": [["Mo", 0.2256, 0.7621, 0.0755], ["Te", 0.8924, 0.4165, 0.0013], ["Te", 0.889, 0.4121, 0.1521], ["Mo", 0.408, 0.081, 0.0744], ["Te", 0.0577, 0.7462, 0.001], ["Te", 0.0606, 0.7485, 0.1514], ["Mo", 0.2242, 0.2606, 0.0743], ["Te", 0.8922, 0.9135, 0.0001], ["Te", 0.8924, 0.9139, 0.1509], ["Mo", 0.4078, 0.5803, 0.0748], ["Te", 0.0548, 0.2494, 0.0013], ["Te", 0.0599, 0.2465, 0.151], ["Mo", 0.5443, 0.8984, 0.074], ["Te", 0.2242, 0.5803, 0.0109], ["Te", 0.2274, 0.5813, 0.1422], ["Mo", 0.543, 0.3971, 0.0748], ["Te", 0.2255, 0.0793, 0.009], ["Te", 0.2268, 0.0806, 0.1411], ["Mo", 0.7254, 0.7619, 0.0753], ["Te", 0.3921, 0.4128, 0.9998], ["Te", 0.3906, 0.4119, 0.15], ["Mo", 0.9065, 0.08, 0.0753], ["Te", 0.5597, 0.7464, 0.9993], ["Te", 0.5581, 0.7473, 0.1502], ["Mo", 0.7245, 0.2624, 0.0751], ["Te", 0.3915, 0.9129, 0.9994], ["Te", 0.3934, 0.9151, 0.1492], ["Mo", 0.9069, 0.5809, 0.0769], ["Te", 0.5597, 0.2473, 0.9991], ["Te", 0.5576, 0.246, 0.1508], ["Mo", 0.0442, 0.8992, 0.0755], ["Te", 0.7262, 0.5803, 0.0098], ["Te", 0.7231, 0.5791, 0.1409], ["Mo", 0.0426, 0.3996, 0.0771], ["Te", 0.7256, 0.0814, 0.0084], ["Te", 0.7255, 0.0806, 0.1398], ["O", 0.8149, 0.534, 0.6411], ["N", 0.7287, 0.4505, 0.385], ["O", 0.1675, 0.4758, 0.5778], ["O", 0.3563, 0.4251, 0.5649], ["Hf", 0.2653, 0.8696, 0.5392], ["O", 0.6339, 0.4421, 0.7245], ["N", 0.635, 0.9151, 0.7761], ["Hf", 0.0814, 0.1831, 0.3121], ["O", 0.3981, 0.0667, 0.2619], ["Hf", 0.2583, 0.8356, 0.6832], ["Hf", 0.9842, 0.2987, 0.7279], ["O", 0.9102, 0.9948, 0.5948], ["N", 0.6567, 0.0826, 0.6227], ["O", 0.6322, 0.6306, 0.6731], ["Al", 0.335, 0.9844, 0.3977], ["O", 0.9072, 0.3289, 0.8781], ["Hf", 0.5006, 0.6466, 0.4267], ["N", 0.1309, 0.4048, 0.6803], ["O", 0.4658, 0.6644, 0.6095], ["O", 0.208, 0.2577, 0.3888], ["N", 0.149, 0.164, 0.6723], ["N", 0.5444, 0.6889, 0.508], ["Al", 0.5633, 0.9217, 0.3893], ["O", 0.6883, 0.2754, 0.7075], ["Hf", 0.3426, 0.0686, 0.764], ["O", 0.4084, 0.2793, 0.7517], ["O", 0.7229, 0.482, 0.2808], ["Hf", 0.4979, 0.0986, 0.6072], ["O", 0.064, 0.4364, 0.8017], ["O", 0.6088, 0.8002, 0.3758], ["O", 0.0774, 0.5146, 0.2561], ["N", 0.8062, 0.7498, 0.5654], ["Hf", 0.0507, 0.503, 0.639], ["Al", 0.65, 0.3456, 0.3248], ["N", 0.2333, 0.8624, 0.4503], ["O", 0.7369, 0.2657, 0.3075], ["O", 0.5414, 0.3328, 0.4757], ["O", 0.0707, 0.4634, 0.4689], ["O", 0.5387, 0.1804, 0.7868], ["O", 0.2913, 0.2313, 0.4854], ["Hf", 0.5026, 0.5031, 0.7281], ["O", 0.709, 0.6724, 0.7929], ["Hf", 0.3541, 0.5904, 0.5408], ["Hf", 0.2263, 0.0571, 0.6351], ["Hf", 0.7102, 0.7956, 0.7379], ["Hf", 0.1318, 0.3732, 0.412], ["N", 0.6392, 0.2636, 0.5623], ["Hf", 0.951, 0.0104, 0.6733], ["N", 0.9068, 0.3976, 0.5811], ["Hf", 0.222, 0.6708, 0.4453], ["Hf", 0.0242, 0.0367, 0.8204], ["O", 0.8057, 0.5179, 0.4904], ["O", 0.1498, 0.0457, 0.5613], ["Hf", 0.8159, 0.1384, 0.432], ["N", 0.4165, 0.8221, 0.6904], ["Hf", 0.8946, 0.4548, 0.4211], ["N", 0.0948, 0.6851, 0.6566], ["N", 0.2134, 0.4297, 0.8799], ["O", 0.8985, 0.6238, 0.7356], ["Al", 0.0741, 0.9071, 0.3388], ["O", 0.7227, 0.0494, 0.3618], ["O", 0.3674, 0.404, 0.6764], ["O", 0.8728, 0.9774, 0.7651], ["O", 0.4373, 0.131, 0.4293], ["N", 0.9153, 0.1854, 0.2825], ["O", 0.7734, 0.2736, 0.4613], ["O", 0.2197, 0.1813, 0.2749], ["O", 0.3881, 0.1982, 0.5957], ["Al", 0.7012, 0.246, 0.7785], ["O", 0.314, 0.7964, 0.2726], ["O", 0.9744, 0.9312, 0.4936], ["Hf", 0.8809, 0.638, 0.3279], ["Hf", 0.0124, 0.3326, 0.5311], ["O", 0.9862, 0.8609, 0.8255], ["O", 0.8143, 0.9637, 0.4391], ["O", 0.8877, 0.0769, 0.8588], ["Hf", 0.4395, 0.8104, 0.7712], ["N", 0.8845, 0.139, 0.6788], ["Hf", 0.1479, 0.6688, 0.3004], ["O", 0.8758, 0.8223, 0.7035], ["Al", 0.3295, 0.1345, 0.2994], ["Hf", 0.2139, 0.3442, 0.6272], ["Hf", 0.0237, 0.2706, 0.8616], ["Hf", 0.8126, 0.8578, 0.3733], ["Hf", 0.4374, 0.3271, 0.541], ["O", 0.9812, 0.9946, 0.3356], ["O", 0.7113, 0.7023, 0.4357], ["O", 0.9343, 0.3141, 0.389], ["O", 0.1029, 0.1471, 0.8888], ["N", 0.0151, 0.2206, 0.4634], ["Al", 0.2381, 0.5028, 0.8095], ["Al", 0.9356, 0.455, 0.8352], ["O", 0.3478, 0.9116, 0.7752], ["Hf", 0.6606, 0.5085, 0.4417], ["Hf", 0.6277, 0.6441, 0.5936], ["O", 0.3173, 0.6628, 0.8101], ["Hf", 0.6991, 0.0446, 0.6976], ["O", 0.3036, 0.5405, 0.457], ["O", 0.5075, 0.6827, 0.7314], ["O", 0.3316, 0.4466, 0.7771], ["Hf", 0.8782, 0.6863, 0.8065], ["N", 0.7628, 0.7364, 0.3028], ["O", 0.6818, 0.9134, 0.5436], ["O", 0.4748, 0.2704, 0.3337], ["N", 0.2375, 0.0265, 0.3566], ["N", 0.4827, 0.4713, 0.4132], ["Hf", 0.1057, 0.1331, 0.5016], ["O", 0.2058, 0.961, 0.7108], ["Hf", 0.938, 0.7128, 0.6634], ["Al", 0.767, 0.2317, 0.5867], ["N", 0.0474, 0.767, 0.2973], ["N", 0.9586, 0.5259, 0.3452], ["O", 0.6055, 0.4802, 0.5681], ["Al", 0.513, 0.7612, 0.666], ["Al", 0.9889, 0.8925, 0.5648], ["Hf", 0.768, 0.4551, 0.565], ["Al", 0.747, 0.1251, 0.2988], ["O", 0.1218, 0.3666, 0.3311], ["Hf", 0.7623, 0.8294, 0.5001], ["N", 0.4589, 0.011, 0.5312], ["Hf", 0.963, 0.3723, 0.3041], ["O", 0.9281, 0.4232, 0.6997], ["N", 0.3142, 0.736, 0.5299], ["N", 0.9448, 0.6008, 0.8564], ["Al", 0.7824, 0.031, 0.8053], ["O", 0.7883, 0.168, 0.7755], ["O", 0.8436, 0.1636, 0.5512], ["Al", 0.7969, 0.4538, 0.7151], ["O", 0.4372, 0.1309, 0.6882], ["O", 0.4359, 0.7883, 0.4341], ["Hf", 0.2349, 0.265, 0.7454], ["N", 0.619, 0.026, 0.4536], ["Hf", 0.0431, 0.7968, 0.4574], ["Al", 0.7749, 0.019, 0.5949], ["Al", 0.5433, 0.2751, 0.724], ["O", 0.2031, 0.1042, 0.7918], ["O", 0.2149, 0.6316, 0.3704], ["Al", 0.4255, 0.9512, 0.2865], ["O", 0.805, 0.4044, 0.7905], ["Hf", 0.5793, 0.1667, 0.4801], ["N", 0.3054, 0.9426, 0.6166], ["O", 0.1038, 0.2424, 0.5619], ["O", 0.0679, 0.803, 0.5393], ["O", 0.5956, 0.0023, 0.2687], ["N", 0.94, 0.7911, 0.389], ["Hf", 0.5182, 0.8822, 0.5062], ["N", 0.6903, 0.8872, 0.6642], ["O", 0.4473, 0.9551, 0.3589], ["N", 0.0686, 0.2271, 0.7845], ["Hf", 0.3831, 0.2757, 0.4069], ["O", 0.033, 0.6343, 0.447], ["O", 0.0391, 0.8983, 0.6344], ["H", 0.8054, 0.7827, 0.2682], ["H", 0.6704, 0.6799, 0.2936], ["H", 0.6999, 0.4889, 0.2444], ["H", 0.606, 0.9785, 0.2328], ["H", 0.2124, 0.4907, 0.9076], ["H", 0.0045, 0.6553, 0.8859], ["H", 0.2827, 0.4132, 0.8923], ["H", 0.1881, 0.1753, 0.8999]]}, "definitions": "The barrier for holes is the channel's valence edge less the insulator's, and that for electrons is the insulator's conduction edge less the channel's. By our own rule, the glass's valence edge passes over one filled level for every 20 anions, which in oxides usually puts it 0.2 to 0.7 eV under the highest, and with nitrogen can put it further. Its conduction edge passes over up to as many empty levels that are spread over fewer than ten atoms.", "run_times": ["r²SCAN and HSE06 on the channel in our DFT code, 2 runs (3 to 12 atoms): 17 to 235 s each on 16 vCPUs (AMD EPYC, Intel Xeon).", "melt, quench and vibrations of the glass with PET-MAD, 6 runs (107 atoms): 2,194 to 2,642 s each on 4 vCPUs (AMD EPYC).", "r²SCAN relaxation of the glass in our DFT code, 6 runs (107 atoms): 105 to 337 s each on 16 vCPUs (AMD EPYC, Intel Xeon).", "levels of the glass in our DFT code, once with HSE06 and twice with dielectric-dependent PBE0, 6 runs (107 atoms): 525 to 742 s each on 16 vCPUs (AMD EPYC, Intel Xeon).", "melt and quench of the film with PET-MAD, 16 runs (160 atoms): 1,606 to 3,348 s each on 4 vCPUs (AMD EPYC, Intel Xeon).", "relaxation of the sheet on the film with PET-MAD and D3, 16 runs (196 atoms): 418 to 802 s each on 4 vCPUs (AMD EPYC, Intel Xeon).", "r²SCAN+rVV10 relaxation of the stack in our DFT code, 16 runs (196 atoms): 125 to 817 s each on 16 vCPUs (AMD EPYC, Intel Xeon)."]}